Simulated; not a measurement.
{"what": "One Kr atom of 25 eV hits bare W(110), along the normal, as an ion from a plasma would", "aimed_at": "point 1 of an evenly scattered sequence", "series": "Other records change one of the energy, the projectile, the angle, the aim and the surface.", "method": "Born–Oppenheimer dynamics on r²SCAN forces from plane-wave PAW DFT in VASP, at a cutoff of 400 eV, with the PAW files W_sv_GW and Kr_GW, the Γ point, Gaussian smearing of 0.2 eV and no dipole correction. Our script moved the atoms by velocity Verlet, with a varying time step. The slab was relaxed in r²SCAN, to forces of 0.03 eV/Å, and starts at rest, with no thermal or zero-point motion. The Kr arrives as a neutral atom with 25 eV far from the surface, and stands for an ion that has been neutralised on its way in. The atoms at the slab's back are on weak springs, with friction and a mass of at least 16 daltons, so that they take up the shock as a deep solid would. Atoms over 5.4 Å to the side of the first contact have a weaker friction, which takes up what would have spread sideways, unless the projectile has touched them or they're off their sites. Spin-polarised states are tried as atoms come loose, but only for H and for those with two or more unpaired electrons when free, and not always for fast ones, which can be taken out from 1 Å beyond a bond's length. If a trial's state is lower, and the atom or group that gains the moment is loose, that gets the difference back as motion, having been pulled back by too high a state. Otherwise the difference is lost. Whatever comes clear of the slab is taken out of the cell, and its energy is corrected for the rest of its way by calculating it and the slab apart. The run ends 60 fs after the last atom had 1 eV or was on its way out, or at a limit of time or steps. It goes on for up to 510 fs after the hardest collision while a halogen, or a projectile heavier than He, is driven in and most of the energy is potential, since it may then rebound. If a bond has changed, an atom other than H is over 2 Å from its place, or the slab has gained or lost an atom, it's then relaxed with its back held, which is a sudden quench.", "surface": "The slab was cut from the bulk crystal, with 5 atomic layers. The lowest 2 are held at the bulk's places. For this impact it was repeated sideways, to 2.17 times the area. The cell is W₁₃₀, over 184 Å², and 8.9 Å thick. Here only 26 atoms count as its back, and the rest are free.", "known_errors": "This is one trajectory, and no yield or mean. The first collision changes smoothly with the aim and the energy, but what leaves and what damage stays can change wholly with a shift of a few tenths of an Å, as a real surface's vibrations would bring. The surface is undamaged, where one under a plasma is soon disordered. The electrons stay in their ground state, so an ion's neutralisation energy and any heating of the electrons are left out. The usual cells' sizes and frictions were tested with the learned potential NEP89 and a ZBL repulsion, on 780 impacts of Ar at 25 to 75 eV on 13 surfaces, against cells of about 800 to 1,500 atoms, which for the amorphous ones were wider but no deeper. The projectile's fate was the same in 97%, and the energy that it kept differed by a mean 0.4% of the impact's. Where either cell lost an atom off its top, both lost as many in about 70%. The counts of broken bonds differed by 28% of their mean. In r²SCAN this method passed our check against measured scattering and trapping of noble gases on Pt and W, which doesn't test damage or sputtering. For Xe of 4 to 14 eV on Pt(111), the 89 of 96 trajectories that left at the measured angles lost a mean 47% of their energy, against 53% measured at 800 K (Rettner, Barker and Bethune, Phys. Rev. Lett. 67, 2183 (1991), read off a later replot). Their mean error was 11% of the loss, and 34% of its larger changes, of which 94% had the right sign. That met the mark that we had set beforehand. Of He atoms of 8, 15 and 25 eV on W(100), in a narrower cell of 64 atoms with the c(2×2) reconstruction, 0 of 32, 4 of 32, 9 of 32 weren't reflected, which a thin slab and a short run overstate, against 1%, 6%, 20% measured (van Gorkum and Kornelsen, Radiat. Eff. 52, 25 (1980)). That met the mark that we had set beforehand.", "depths": "Depths count down from the host's top, which is the highest atom of its own elements in the slab at rest, outside any loose molecule, and are negative above that. Bonds are judged by distance.", "first_atoms_near_the_line_of_flight_in_r²SCAN": [{"atom": "W", "depth_Å": 0.0, "off_the_line_by_Å": 0.87, "bonded_to": "10 W", "its_shortest_bond_Å": 2.67, "Bader_charge_e": -0.06}, {"atom": "W", "depth_Å": 2.15, "off_the_line_by_Å": 0.84, "bonded_to": "14 W", "its_shortest_bond_Å": 2.67, "Bader_charge_e": 0.05}, {"atom": "W", "depth_Å": 4.4, "off_the_line_by_Å": 0.87, "bonded_to": "14 W", "its_shortest_bond_Å": 2.74, "Bader_charge_e": 0.01}, {"atom": "W", "depth_Å": 6.64, "off_the_line_by_Å": 0.84, "bonded_to": "14 W", "its_shortest_bond_Å": 2.67, "Bader_charge_e": 0.05}], "outcome_in_r²SCAN": "The Kr is reflected, and keeps 9.09 eV (36.4% of its energy). Nothing else leaves within 383 fs. No bond is left broken or new.", "the_trajectory_in_r²SCAN": {"fs": 383, "steps": 101, "the_projectile's_greatest_depth_Å": -1.2, "its_closest_approaches_Å": {"W": 1.73}, "what_came_clear": [{"what": "Kr", "through": "the top", "clear_after_fs": 158, "kinetic_energy_far_away_eV": 9.09, "degrees_from_the_normal": 34, "turned_by_degrees": 146, "cost_of_the_rest_of_its_way_when_taken_out_eV": 0.03}], "greatest_kinetic_energy_of_one_of_the_slab's_atoms_eV": {"W": {"in_the_trajectory": 10.32, "from_a_head-on_collision_of_two_free_atoms": 21.51}}, "where_the_energy_is_at_the_end_eV": {"the_motion_of_all_that_left": 9.09, "the_motion_of_all_that_stayed": 3.5, "potential_energy": 5.26, "taken_up_by_friction": 7.29, "lost_by_the_total's_error": -0.14}, "some_steps": {"columns": ["fs", "the projectile's depth, Å", "its kinetic energy, eV", "its nearest atom, Å", "the slab's kinetic energy, eV", "the potential energy, eV"], "rows": [[1.3, -4.3, 25.04, "W 4.39", 0.0, -0.04], [9.8, -3.65, 25.02, "W 3.76", 0.0, -0.03], [18.4, -3.0, 24.85, "W 3.13", 0.0, 0.15], [27.0, -2.35, 23.86, "W 2.51", 0.0, 1.13], [36.2, -1.71, 17.45, "W 1.94", 0.2, 7.33], [42.9, -1.36, 7.21, "W 1.73", 2.82, 15.12], [53.3, -1.2, 6.29, "W 2.09", 10.52, 8.15], [70.4, -1.39, 6.4, "W 2.20", 8.01, 10.73], [101.2, -2.38, 8.82, "W 2.94", 7.12, 9.16], [115.5, -2.92, 9.04, "W 3.46", 5.78, 10.27], [129.7, -3.46, 9.12, "W 4.00", 5.85, 10.05], [158.1, -4.54, 9.12, "W 4.81", 4.12, 10.98], [202.5, null, null, null, 5.25, 8.02], [370.5, null, null, null, 3.53, 5.38]]}}, "the_hardest_collision": {"about": "The step with the greatest force on the projectile, before anything had left. Its potential energy counts from the slab at rest and the projectile far away, and is a single point in each method on r²SCAN's structures. ", "fs": 42.9, "depth_Å": -1.36, "nearest_atom": "W", "distance_Å": 1.73, "r²SCAN_force_eV_per_Å": 49.8, "the_projectile's_kinetic_energy_eV": 7.21, "potential_energy_eV": {"r²SCAN": 15.12, "r²SCAN+rVV10": 14.85, "PBEsol": 14.15, "RPBE": 15.89}, "the_methods'_spread": "1.74 eV, which is 7% of the impact's energy"}, "starting_structure": {"about": "36 atoms at and beneath the first contact, relaxed in r²SCAN. All places are in Cartesian Å, with x and y from the aim, and z from the host's top. The line of flight crosses x = y = 0 at z = 2.00.", "cell": [[8.579, -10.784, 0.0], [13.821, 4.044, 0.0], [0.0, 0.0, 22.9]], "atoms": ["W -0.59 -0.64 0.00", "W -0.11 2.05 0.00", "W 2.27 0.71 0.00", "W 1.80 -1.99 0.00", "W -2.97 0.70 0.00", "W -1.06 -3.34 0.00", "W -3.45 -1.99 0.00", "W -2.49 3.40 0.00", "W 2.75 3.40 0.00", "W 4.66 -0.64 0.00", "W 0.37 4.75 0.00", "W 1.32 -4.69 0.00", "W 4.18 -3.34 0.00", "W 5.13 2.05 0.00", "W -5.35 2.05 0.00", "W -5.83 -0.64 0.00", "W 0.84 0.03 -2.15", "W -1.54 1.38 -2.15", "W -2.02 -1.32 -2.15", "W 0.37 -2.67 -2.15", "W 1.32 2.73 -2.15", "W 3.23 -1.32 -2.15", "W 3.70 1.38 -2.15", "W -1.06 4.07 -2.15", "W -4.40 0.03 -2.15", "W -2.49 -4.01 -2.15", "W -3.92 2.73 -2.15", "W 2.75 -4.01 -2.15", "W -0.11 -5.36 -2.15", "W -0.59 -0.64 -4.40", "W -0.11 2.05 -4.40", "W 2.27 0.70 -4.40", "W 1.80 -1.99 -4.40", "W -2.97 0.70 -4.40", "W -1.06 -3.34 -4.40", "W -3.45 -1.99 -4.40"]}, "run_times": ["r²SCAN relaxation in VASP, 2 runs (130 atoms): 6,508 to 8,967 s each on 32 vCPUs (AMD EPYC).", "single points of a free atom or molecule in VASP, in several spin states (r²SCAN) (1 atoms): 33 s on 16 vCPUs (AMD EPYC).", "a leg of a r²SCAN trajectory in VASP, 3 runs (131 atoms): 3,467 to 12,226 s each on 32 vCPUs (AMD EPYC, Intel Xeon).", "single points in VASP (r²SCAN, r²SCAN+rVV10, PBEsol, RPBE), 2 runs (130 to 131 atoms): 1,450 to 1,585 s each on 32 vCPUs (AMD EPYC, Intel Xeon).", "single points of a free atom or molecule in VASP, in several spin states (r²SCAN, r²SCAN+rVV10, PBEsol, RPBE) (1 atoms): 46 s on 16 vCPUs (AMD EPYC).", "r²SCAN single point in VASP, with Bader's charges by critic2 (130 atoms): 938 s on 32 vCPUs (AMD EPYC)."]}